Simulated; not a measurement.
{"formula": "Sr4Zr4O11", "space_group": "Pm", "property": "band gap under pressure", "method": {"name": "r²SCAN, from cells of slightly less and more volume with the shape and atoms relaxed, at 0 K", "program": "dft", "known_error": "In our tests of r²SCAN on nine mostly stiff crystals without moments, the gap's dE/d ln V was on average 1.0 eV from the measured one and its dE/dP 7 meV per GPa, though a soft crystal's error per GPa can be many times that."}, "caution": "Some of these results are doubtful; see the notes after them.", "structure": {"cell": {"a": 5.8, "b": 8.219, "c": 5.841, "beta": 90.09}, "sites": [["Sr", "1a", 0, 0, 0], ["Sr", "1a", 0.4911, 0, 0.5046], ["Sr", "1b", 0.4974, 0.5, 0.4575], ["Sr", "1b", 0.9775, 0.5, 0.942], ["Zr", "2c", 0.4949, 0.2492, 0.9752], ["Zr", "2c", 0.9938, 0.2507, 0.4728], ["O", "1a", 0.5713, 0, 0.9492], ["O", "1a", 0.9277, 0, 0.4508], ["O", "1b", 0.0622, 0.5, 0.492], ["O", "2c", 0.2116, 0.2134, 0.7583], ["O", "2c", 0.2835, 0.2164, 0.2567], ["O", "2c", 0.7112, 0.2834, 0.6877], ["O", "2c", 0.7797, 0.2866, 0.1867]], "relaxed_in": "r²SCAN", "starting_structure": "a calculated one from the Open Quantum Materials Database"}, "values": {"gap_slope_with_pressure_meV_per_GPa": -0.2, "gap_slope_with_log_volume_eV": 0.03, "least_direct_gap_slope_with_log_volume_eV": 1.03, "hydrostatic_bulk_modulus_GPa": 138}, "ground_state": {"method": "r²SCAN", "program": "dft", "energy_above_hull_meV_per_atom": 57, "band_gap_eV": 0.21, "magnetic_order": "none"}, "notes_on_the_results": {"notes": ["With 1% less and more volume (steps of 0.01 in ln V), and the shape and atoms relaxed, the pressure changes by +1.42 and −1.35 GPa, which is a bulk modulus of 138 GPa. Each 1% of volume changes a by 0.28%, b by 0.44% and c by 0.28%, and the angles too.", "The r²SCAN gap changes by 0 meV when squeezed and by +1 meV when stretched, so dE/d ln V is 0.03 eV and dE/dP is −0.2 meV per GPa.", "The least direct gap changes by −10 meV when squeezed and by +10 meV when stretched, so its dE/d ln V is 1.03 eV and its dE/dP is −7.5 meV per GPa.", "A slope of under 1 eV in the volume is within the method's error, so even its sign is unsure.", "The remaining notes are on the crystal's structure and ground state.", "In r²SCAN, a gap as narrow as this crystal's is often half the real one, or less."]}, "run_times": {"this_property": ["r²SCAN relaxation in a fixed cell, 7 runs (19 atoms, 150 k-points): from 18 s (1 step) to 59 s (6 steps) on 16 vCPUs (AMD EPYC), summing to 4.5 min.", "r²SCAN single point with band energies, 3 runs (19 atoms, 90 k-points, bands at 158 k-points): 26 to 29 s each on 16 vCPUs (AMD EPYC), summing to 82 s.", "Together these used 94 vCPU-minutes."]}}